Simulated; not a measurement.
{"formula": "Cs2CaMgAs2", "space_group": "P-4m2", "property": "electric field gradients and quadrupole couplings", "method": {"name": "r²SCAN+rVV10", "program": "dft", "known_error": "In our tests on 74 crystals, 83 quadrupole couplings of various elements lay typically 10% from the measured ones, and within 25% four times in five, though small ones can be far off."}, "notes": ["The gradients are for atoms at rest. Vzz is the tensor's principal value of largest size. A coupling is the size of eQVzz/h, for the isotope's tabulated quadrupole moment Q (Stone, IAEA, INDC(NDS)-0833, 2021).", "The remaining notes are on the crystal's structure and ground state.", "The gap in r²SCAN+rVV10 is typically 20 to 30% too narrow, by our tests."], "structure": {"cell": {"a": 4.871, "c": 8.375}, "sites": [["Cs", "2g", 0, 0.5, 0.3673], ["Ca", "1a", 0, 0, 0], ["Mg", "1b", 0.5, 0.5, 0], ["As", "2g", 0, 0.5, 0.822]], "relaxed_in": "r²SCAN+rVV10", "starting_structure": "a calculated one from the Open Quantum Materials Database"}, "values": {"sites": {"Cs": {"Vzz_1e21_V_per_m2": 1.52, "asymmetry": 0.35, "isotope": "133Cs", "quadrupole_coupling_size_MHz": 0.126, "highest_NQR_line_MHz": 0.027}, "Ca": {"Vzz_1e21_V_per_m2": 1.63, "asymmetry": 0.0, "isotope": "43Ca", "quadrupole_coupling_size_MHz": 1.6, "highest_NQR_line_MHz": 0.344}, "Mg": {"Vzz_1e21_V_per_m2": 1.01, "asymmetry": 0.0, "isotope": "25Mg", "quadrupole_coupling_size_MHz": 4.87, "highest_NQR_line_MHz": 1.46}, "As": {"Vzz_1e21_V_per_m2": -11.5, "asymmetry": 0.68, "Vzz_axis": "at right angles to c", "isotope": "75As", "quadrupole_coupling_size_MHz": 86.8, "highest_NQR_line_MHz": 46.6}}}, "ground_state": {"method": "r²SCAN+rVV10", "program": "dft", "energy_above_hull_meV_per_atom": 15, "magnetic_order": "none"}, "notes_on_the_results": {"notes": ["By Löwdin's projections, As's p orbital along the axis of Vzz holds 1.48 electrons, and the two across it 1.42 each on average. These counts move charge from anions to cations, so they compare only between sites with like neighbours, and to about 0.03 electron. In our tests an imbalance of under 0.2 electron followed the gradient poorly."]}, "run_times": {"this_property": ["r²SCAN+rVV10 single point with electric field gradients (6 atoms, 192 k-points): 21 s on 4 vCPUs (Intel Xeon).", "r²SCAN+rVV10 single point (6 atoms, 192 k-points): 26 s on 4 vCPUs (Intel Xeon).", "Together these used 3.1 vCPU-minutes."]}}